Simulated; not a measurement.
{"material": "Al₀.₂₅Ga₀.₇₅N/Al₀.₆₂₅Ga₀.₃₇₅N on GaN(0001)", "family": "junctions of wurtzite nitrides and oxides", "design": {"substrate": "GaN", "face": "0001", "first": "Al0.25Ga0.75N", "second": "Al0.625Ga0.375N"}, "junction": "Al₀.₂₅Ga₀.₇₅N/Al₀.₆₂₅Ga₀.₃₇₅N on GaN(0001)", "substrate": "GaN", "face": "0001", "method": "VASP. Each layer is strained to the substrate's lattice and relaxed in r²SCAN+rVV10. Its band edges are HSE06's, plus the shift that spin–orbit coupling gives the valence edge in r²SCAN. A superlattice of the two, relaxed in r²SCAN, lines them up. An alloy's conduction edge is the centre of its lowest unfolded valley.", "check_against_measurements": {"summary": "Against ten measured wurtzite junctions, all with GaN or ZnO as one side, changes in the barrier for holes were worse than predicting none. That comes from ScAlN on GaN, which missed a second-hand value (Jin et al., 2020, as quoted by Lonergan et al., 2026) by 0.79 eV. Our DFT code gives the same barrier within 0.01, and the cause is unchecked. Scandium was left out of these rules after that was seen. The other nine missed by 0.07 on average, where their measured barriers average only 0.11 and none is over 0.25, so they miss the bar too. Of four barriers for electrons, two came out at about half the measured value, and one at over twice it. Larger barriers are unchecked, and the gaps weren't scored.", "properties": {"barrier for electrons": {"bar": "missed, with only four measured junctions against the six needed, which were 0.18 eV off on barriers that average 0.33", "least_change_taken_as_resolved": "0.35 eV"}, "barrier for holes": {"bar": "missed, with an error in a change of 0.25 eV, or 0.09 without one junction with scandium, where predicting no change has 0.17 and the bar is half of that", "least_change_taken_as_resolved": "0.35 eV"}}, "failed": {"barrier for holes, counting one junction with scandium, which was then left out of the family": "an error in a change of 0.25 eV, against a bar of 0.09 and 0.17 for predicting no change"}}, "limits": "The atoms are at rest and the interfaces abrupt. Each layer is taken as coherent and uniform, whether or not it could be grown so. This method's gaps are mostly too small, by up to about 0.3 eV in cubic III–V compounds, 0.5 in cubic II–VI ones and 0.9 in ZnO, so it can close a narrow gap that is really open. On this polar face the layers' polarisation gives them fields. The barriers are the steps at the interfaces, without those. An alloy's small cell can split its top valence bands without any strain, which lifts its valence edge. The small cell also mixes the valleys, so the conduction edge can lie 0.3 eV above the cell's lowest level, and is then uncertain by about 0.1. The line-up is the mean over two cuts of the alloy's cell, of which the first is shown.", "definition": "A barrier is the step in energy that a carrier meets in passing from the first layer into the second, as the mean of the superlattice's two interfaces. For electrons it is the second layer's conduction edge less the first's, and for holes the first layer's valence edge less the second's.", "barriers_eV": {"HSE06": {"electrons": 0.454, "holes": 0.173}, "HSE06 with spin–orbit coupling": {"electrons": 0.454, "holes": 0.174}}, "alignment_as_calculated": "of type I, with both carriers in the first layer, though its smaller barrier is near enough to zero for the method's error to change the type", "fields_along_0001_in_the_superlattices_layers_MV_per_cm": [-2.1, 2.0], "first_layer": {"material": "Al0.25Ga0.75N", "cell": "one special quasirandom structure of 32 atoms", "unstrained_a_by_Vegards_law_A": 3.162, "mean_strain_in_plane_percent": 0.63, "strain_along_growth_axis_percent": -0.18, "mean_tensile_stress_in_plane_GPa": 3.1, "mean_bond_lengths_A": {"Al–N": 1.901, "Ga–N": 1.952}, "band_gap_eV": {"HSE06": 3.684, "HSE06 with spin–orbit coupling": 3.683}, "HSE06_valleys_above_conduction_edge_eV": {"Γ": [0.0], "U": [1.89, 1.89, 1.88], "K": [2.65], "M": [2.69, 2.66, 2.66]}, "r2SCAN_splitting_of_top_two_valence_bands_by_strain_and_the_cells_low_symmetry_eV": 0.035, "structure_before_relaxing": {"cell_A": [[6.364, 0.0, 0.0], [-3.182, 5.511, 0.0], [0.0, 0.0, 10.217]], "symbols": ["Al", "N", "Ga", "N", "Ga", "N", "Ga", "N", "Ga", "N", "Al", "N", "Ga", "N", "Ga", "N", "Ga", "N", "Ga", "N", "Al", "N", "Ga", "N", "Ga", "N", "Ga", "N", "Al", "N", "Ga", "N"], "positions_A": [[0.0, 1.837, 1.277], [0.0, 1.837, 3.193], [1.591, 0.919, 3.831], [1.591, 0.919, 0.639], [0.0, 1.837, 6.386], [0.0, 1.837, 8.302], [1.591, 0.919, 8.94], [1.591, 0.919, 5.747], [-1.591, 4.593, 1.277], [-1.591, 4.593, 3.193], [0.0, 3.674, 3.831], [0.0, 3.674, 0.639], [-1.591, 4.593, 6.386], [-1.591, 4.593, 8.302], [0.0, 3.674, 8.94], [0.0, 3.674, 5.747], [3.182, 1.837, 1.277], [3.182, 1.837, 3.193], [4.773, 0.919, 3.831], [4.773, 0.919, 0.639], [3.182, 1.837, 6.386], [3.182, 1.837, 8.302], [4.773, 0.919, 8.94], [4.773, 0.919, 5.747], [1.591, 4.593, 1.277], [1.591, 4.593, 3.193], [3.182, 3.674, 3.831], [3.182, 3.674, 0.639], [1.591, 4.593, 6.386], [1.591, 4.593, 8.302], [3.182, 3.674, 8.94], [3.182, 3.674, 5.747]]}, "structure_after_relaxing": {"cell_A": [[6.364, 0.0, 0.0], [-3.182, 5.511, 0.0], [0.0, 0.0, 10.238]], "symbols": ["Al", "N", "Ga", "N", "Ga", "N", "Ga", "N", "Ga", "N", "Al", "N", "Ga", "N", "Ga", "N", "Ga", "N", "Ga", "N", "Al", "N", "Ga", "N", "Ga", "N", "Ga", "N", "Al", "N", "Ga", "N"], "positions_A": [[-0.002, 1.839, 1.278], [-0.004, 1.877, 3.183], [1.586, 0.923, 3.83], [1.555, 0.938, 0.673], [0.0, 1.843, 6.38], [-0.0, 1.839, 8.323], [1.593, 0.923, 8.95], [1.625, 0.94, 5.781], [-1.59, 4.59, 1.278], [-1.56, 4.571, 3.239], [0.001, 3.669, 3.828], [0.002, 3.634, 0.667], [-1.582, 4.59, 6.378], [-1.586, 4.593, 8.329], [0.007, 3.675, 8.951], [0.037, 3.692, 5.725], [3.183, 1.837, 1.269], [3.184, 1.839, 3.212], [4.776, 0.92, 3.839], [4.809, 0.936, 0.664], [3.184, 1.836, 6.385], [3.182, 1.833, 8.281], [4.771, 0.915, 8.94], [4.74, 0.9, 5.8], [1.589, 4.593, 1.28], [1.558, 4.574, 3.233], [3.179, 3.674, 3.85], [3.179, 3.676, 0.641], [1.586, 4.591, 6.372], [1.585, 4.593, 8.271], [3.175, 3.673, 8.927], [3.148, 3.654, 5.81]]}}, "second_layer": {"material": "Al0.625Ga0.375N", "cell": "one special quasirandom structure of 32 atoms", "unstrained_a_by_Vegards_law_A": 3.132, "mean_strain_in_plane_percent": 1.6, "strain_along_growth_axis_percent": -0.67, "mean_tensile_stress_in_plane_GPa": 7.4, "mean_bond_lengths_A": {"Al–N": 1.909, "Ga–N": 1.958}, "band_gap_eV": {"HSE06": 4.31, "HSE06 with spin–orbit coupling": 4.31}, "HSE06_valleys_above_conduction_edge_eV": {"Γ": [0.0], "U": [1.48, 1.5, 1.48], "K": [2.02], "M": [2.07, 2.17, 2.07]}, "r2SCAN_splitting_of_top_two_valence_bands_by_strain_and_the_cells_low_symmetry_eV": 0.2, "structure_before_relaxing": {"cell_A": [[6.364, 0.0, 0.0], [-3.182, 5.511, 0.0], [0.0, 0.0, 10.002]], "symbols": ["Al", "N", "Al", "N", "Al", "N", "Ga", "N", "Al", "N", "Ga", "N", "Ga", "N", "Al", "N", "Al", "N", "Al", "N", "Al", "N", "Ga", "N", "Al", "N", "Ga", "N", "Ga", "N", "Al", "N"], "positions_A": [[0.0, 1.837, 1.25], [0.0, 1.837, 3.126], [1.591, 0.919, 3.751], [1.591, 0.919, 0.625], [0.0, 1.837, 6.252], [0.0, 1.837, 8.127], [1.591, 0.919, 8.752], [1.591, 0.919, 5.626], [-1.591, 4.593, 1.25], [-1.591, 4.593, 3.126], [0.0, 3.674, 3.751], [0.0, 3.674, 0.625], [-1.591, 4.593, 6.252], [-1.591, 4.593, 8.127], [0.0, 3.674, 8.752], [0.0, 3.674, 5.626], [3.182, 1.837, 1.25], [3.182, 1.837, 3.126], [4.773, 0.919, 3.751], [4.773, 0.919, 0.625], [3.182, 1.837, 6.252], [3.182, 1.837, 8.127], [4.773, 0.919, 8.752], [4.773, 0.919, 5.626], [1.591, 4.593, 1.25], [1.591, 4.593, 3.126], [3.182, 3.674, 3.751], [3.182, 3.674, 0.625], [1.591, 4.593, 6.252], [1.591, 4.593, 8.127], [3.182, 3.674, 8.752], [3.182, 3.674, 5.626]]}, "structure_after_relaxing": {"cell_A": [[6.364, 0.0, 0.0], [-3.182, 5.511, 0.0], [0.0, 0.0, 10.031]], "symbols": ["Al", "N", "Al", "N", "Al", "N", "Ga", "N", "Al", "N", "Ga", "N", "Ga", "N", "Al", "N", "Al", "N", "Al", "N", "Al", "N", "Ga", "N", "Al", "N", "Ga", "N", "Ga", "N", "Al", "N"], "positions_A": [[0.0, 1.837, 1.245], [0.0, 1.796, 3.141], [1.591, 0.921, 3.728], [1.591, 0.924, 0.697], [-0.0, 1.832, 6.235], [-0.0, 1.876, 8.135], [1.591, 0.928, 8.77], [1.591, 0.957, 5.64], [-1.591, 4.59, 1.218], [-1.591, 4.634, 3.114], [-0.0, 3.675, 3.722], [0.0, 3.665, 0.653], [-1.591, 4.598, 6.261], [-1.591, 4.555, 8.224], [0.0, 3.667, 8.777], [0.0, 3.638, 5.671], [3.182, 1.837, 1.245], [3.182, 1.796, 3.141], [4.773, 0.921, 3.727], [4.773, 0.924, 0.697], [3.182, 1.832, 6.235], [3.182, 1.876, 8.135], [4.773, 0.928, 8.77], [4.773, 0.957, 5.64], [1.591, 4.59, 1.218], [1.591, 4.634, 3.114], [3.182, 3.675, 3.722], [3.182, 3.665, 0.653], [1.591, 4.598, 6.261], [1.591, 4.555, 8.224], [3.182, 3.667, 8.777], [3.182, 3.638, 5.671]]}}, "superlattice_before_relaxing": {"cell_A": [[6.364, 0.0, 0.0], [-3.182, 5.511, 0.0], [0.0, 0.0, 30.403]], "symbols": ["Al", "N", "Ga", "N", "Ga", "N", "Ga", "N", "Ga", "N", "Al", "N", "Ga", "N", "Ga", "N", "Ga", "N", "Ga", "N", "Al", "N", "Ga", "N", "Ga", "N", "Ga", "N", "Al", "N", "Ga", "N", "Al", "N", "Ga", "N", "Ga", "N", "Al", "N", "Ga", "N", "Ga", "N", "Ga", "N", "Ga", "N", "Al", "N", "Al", "N", "Al", "N", "Ga", "N", "Al", "N", "Ga", "N", "Ga", "N", "Al", "N", "Al", "N", "Al", "N", "Al", "N", "Ga", "N", "Al", "N", "Ga", "N", "Ga", "N", "Al", "N", "Al", "N", "Al", "N", "Al", "N", "Ga", "N", "Al", "N", "Al", "N", "Al", "N", "Ga", "N"], "positions_A": [[-0.002, 1.839, 1.278], [-0.004, 1.877, 3.183], [1.586, 0.923, 3.83], [1.555, 0.938, 0.673], [0.0, 1.843, 6.38], [-0.0, 1.839, 8.323], [1.593, 0.923, 8.95], [1.625, 0.94, 5.781], [-1.59, 4.59, 1.278], [-1.56, 4.571, 3.239], [0.001, 3.669, 3.828], [0.002, 3.634, 0.667], [-1.582, 4.59, 6.378], [-1.586, 4.593, 8.329], [0.007, 3.675, 8.951], [0.037, 3.692, 5.725], [3.183, 1.837, 1.269], [3.184, 1.839, 3.212], [4.776, 0.92, 3.839], [4.809, 0.936, 0.664], [3.184, 1.836, 6.385], [3.182, 1.833, 8.281], [4.771, 0.915, 8.94], [4.74, 0.9, 5.8], [1.589, 4.593, 1.28], [1.558, 4.574, 3.233], [3.179, 3.674, 3.85], [3.179, 3.676, 0.641], [1.586, 4.591, 6.372], [1.585, 4.593, 8.271], [3.175, 3.673, 8.927], [3.148, 3.654, 5.81], [-0.002, 1.839, 11.515], [-0.004, 1.877, 13.421], [1.586, 0.923, 14.068], [1.555, 0.938, 10.91], [-1.59, 4.59, 11.516], [-1.56, 4.571, 13.477], [0.001, 3.669, 14.066], [0.002, 3.634, 10.905], [3.183, 1.837, 11.507], [3.184, 1.839, 13.45], [4.776, 0.92, 14.077], [4.809, 0.936, 10.902], [1.589, 4.593, 11.518], [1.558, 4.574, 13.471], [3.179, 3.674, 14.088], [3.179, 3.676, 10.879], [0.0, 1.837, 16.602], [0.0, 1.796, 18.498], [1.591, 0.921, 19.084], [1.591, 0.924, 16.053], [0.0, 1.832, 21.592], [-0.0, 1.876, 23.492], [1.591, 0.928, 24.127], [1.591, 0.957, 20.997], [-1.591, 4.59, 16.575], [-1.591, 4.634, 18.471], [-0.0, 3.675, 19.079], [0.0, 3.665, 16.01], [-1.591, 4.598, 21.618], [-1.591, 4.555, 23.581], [0.0, 3.667, 24.134], [0.0, 3.638, 21.028], [3.182, 1.837, 16.602], [3.182, 1.796, 18.498], [4.773, 0.921, 19.084], [4.773, 0.924, 16.053], [3.182, 1.832, 21.592], [3.182, 1.876, 23.492], [4.773, 0.928, 24.127], [4.773, 0.957, 20.997], [1.591, 4.59, 16.575], [1.591, 4.634, 18.471], [3.182, 3.675, 19.079], [3.182, 3.665, 16.01], [1.591, 4.598, 21.618], [1.591, 4.555, 23.581], [3.182, 3.667, 24.134], [3.182, 3.638, 21.028], [0.0, 1.837, 26.632], [0.0, 1.796, 28.529], [1.591, 0.921, 29.115], [1.591, 0.924, 26.084], [-1.591, 4.59, 26.605], [-1.591, 4.634, 28.501], [-0.0, 3.675, 29.11], [0.0, 3.665, 26.041], [3.182, 1.837, 26.632], [3.182, 1.796, 28.529], [4.773, 0.921, 29.115], [4.773, 0.924, 26.084], [1.591, 4.59, 26.605], [1.591, 4.634, 28.501], [3.182, 3.675, 29.11], [3.182, 3.665, 26.041]]}, "superlattice_after_relaxing": {"cell_A": [[6.364, 0.0, 0.0], [-3.182, 5.511, 0.0], [0.0, 0.0, 30.403]], "symbols": ["Al", "N", "Ga", "N", "Ga", "N", "Ga", "N", "Ga", "N", "Al", "N", "Ga", "N", "Ga", "N", "Ga", "N", "Ga", "N", "Al", "N", "Ga", "N", "Ga", "N", "Ga", "N", "Al", "N", "Ga", "N", "Al", "N", "Ga", "N", "Ga", "N", "Al", "N", "Ga", "N", "Ga", "N", "Ga", "N", "Ga", "N", "Al", "N", "Al", "N", "Al", "N", "Ga", "N", "Al", "N", "Ga", "N", "Ga", "N", "Al", "N", "Al", "N", "Al", "N", "Al", "N", "Ga", "N", "Al", "N", "Ga", "N", "Ga", "N", "Al", "N", "Al", "N", "Al", "N", "Al", "N", "Ga", "N", "Al", "N", "Al", "N", "Al", "N", "Ga", "N"], "positions_A": [[-0.001, 1.833, 1.261], [-0.003, 1.873, 3.175], [1.586, 0.924, 3.825], [1.552, 0.937, 0.628], [0.0, 1.842, 6.373], [0.0, 1.838, 8.323], [1.593, 0.921, 8.946], [1.626, 0.94, 5.781], [-1.589, 4.599, 1.279], [-1.559, 4.574, 3.241], [0.003, 3.667, 3.817], [-0.001, 3.635, 0.678], [-1.582, 4.589, 6.369], [-1.586, 4.592, 8.327], [0.007, 3.674, 8.947], [0.037, 3.69, 5.72], [3.183, 1.829, 1.25], [3.184, 1.835, 3.202], [4.776, 0.92, 3.833], [4.811, 0.937, 0.625], [3.185, 1.836, 6.381], [3.183, 1.832, 8.282], [4.772, 0.913, 8.937], [4.74, 0.899, 5.8], [1.588, 4.601, 1.273], [1.557, 4.576, 3.231], [3.178, 3.671, 3.838], [3.182, 3.679, 0.663], [1.586, 4.59, 6.365], [1.586, 4.592, 8.27], [3.175, 3.672, 8.923], [3.148, 3.651, 5.806], [-0.0, 1.839, 11.512], [-0.0, 1.88, 13.42], [1.583, 0.923, 14.071], [1.556, 0.937, 10.913], [-1.588, 4.59, 11.516], [-1.555, 4.571, 13.481], [-0.0, 3.665, 14.077], [0.003, 3.634, 10.907], [3.183, 1.835, 11.506], [3.183, 1.837, 13.457], [4.781, 0.923, 14.074], [4.809, 0.934, 10.907], [1.588, 4.591, 11.523], [1.556, 4.572, 13.485], [3.183, 3.674, 14.089], [3.179, 3.676, 10.884], [-0.0, 1.837, 16.591], [-0.0, 1.796, 18.488], [1.591, 0.922, 19.086], [1.589, 0.921, 16.033], [-0.0, 1.833, 21.597], [-0.001, 1.877, 23.494], [1.591, 0.929, 24.135], [1.59, 0.958, 20.996], [-1.586, 4.594, 16.579], [-1.587, 4.636, 18.47], [-0.0, 3.673, 19.084], [-0.0, 3.668, 15.989], [-1.592, 4.598, 21.623], [-1.592, 4.555, 23.584], [-0.0, 3.667, 24.14], [-0.0, 3.638, 21.03], [3.182, 1.83, 16.595], [3.182, 1.792, 18.49], [4.773, 0.922, 19.086], [4.775, 0.922, 16.034], [3.182, 1.834, 21.595], [3.182, 1.878, 23.493], [4.772, 0.929, 24.135], [4.773, 0.958, 20.995], [1.585, 4.594, 16.579], [1.587, 4.636, 18.47], [3.182, 3.674, 19.075], [3.182, 3.671, 16.05], [1.591, 4.598, 21.623], [1.591, 4.555, 23.584], [3.182, 3.667, 24.143], [3.182, 3.639, 21.024], [-0.0, 1.839, 26.639], [-0.0, 1.798, 28.53], [1.586, 0.92, 29.125], [1.591, 0.925, 26.09], [-1.59, 4.59, 26.615], [-1.589, 4.634, 28.507], [-0.001, 3.672, 29.128], [-0.001, 3.667, 26.043], [3.181, 1.838, 26.647], [3.181, 1.796, 28.542], [4.777, 0.92, 29.123], [4.772, 0.925, 26.09], [1.589, 4.59, 26.615], [1.588, 4.633, 28.507], [3.182, 3.678, 29.121], [3.182, 3.666, 26.047]]}, "run_times": ["r²SCAN+rVV10 relaxation of a strained layer in VASP, 2 runs (32 atoms): 1,132 to 1,285 s each on 16 vCPUs (AMD EPYC, Intel Xeon).", "r²SCAN and HSE06 levels of a strained layer in VASP, 2 runs (32 atoms): 1,688 to 2,444 s each on 16 vCPUs (AMD EPYC).", "r²SCAN levels of a strained layer, without and with spin–orbit coupling, in VASP, 2 runs (32 atoms): 682 to 875 s each on 16 vCPUs (Intel Xeon).", "r²SCAN relaxation of the superlattice in VASP, 2 runs (96 atoms): 1,062 to 1,539 s each on 60 vCPUs (Intel Xeon)."]}